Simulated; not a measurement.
{"formula": "MnAuSe2", "space_group": "R-3m", "property": "band gap", "method": {"name": "HSE06, without phonons or spin–orbit coupling", "program": "dft", "known_error": "In our tests HSE06 left no gap in two magnets that are measured to have one of about 1 eV or more."}, "notes": ["The calculation keeps the crystal's symmetry, so it could miss a gap that needs orbitals or charges to order, or atoms to pair.", "The remaining notes are on the crystal's structure and ground state.", "Without a U, r²SCAN can turn an insulating sulfide or selenide with moments into a metal, as r²SCAN did GaV₄S₈ in our tests, though most such metals had no gap in HSE06 either.", "r²SCAN can give a metal moments that are too large, or that the real one lacks, and can choose the wrong order."], "caution": "The crystal's structure or ground state is in some doubt; see the notes after the results.", "structure": {"cell": {"a": 3.77, "c": 22.693}, "sites": [["Mn", "3a", 0, 0, 0], ["Au", "3b", 0, 0, 0.5], ["Se", "6c", 0, 0, 0.3939]], "relaxed_in": "r²SCAN", "starting_structure": "a calculated one from the Open Quantum Materials Database"}, "values": {"band_gap_eV": 0.0}, "ground_state": {"method": "r²SCAN", "program": "dft", "energy_above_hull_meV_per_atom": 54, "band_gap_eV": 0.0, "band_gap_with_spin_orbit_eV": 0.0, "magnetic_order": "antiferromagnetic"}, "notes_on_the_results": {"notes": ["The remaining notes are on the crystal's structure and ground state.", "The Mn ions lie on a symmetry axis and, by a rough count from the net moment, may have their d level partly filled, and no run started from a Jahn–Teller distortion that alternates from ion to ion. So r²SCAN could have missed a gap that needs such a distortion, or an order of the orbitals or charges."]}, "run_times": {"this_property": ["HSE06 single point with band energies, 2 runs (8 atoms, 100 k-points, bands at 6 k-points, spin-polarised): 59 to 77 s each on 16 vCPUs (AMD EPYC).", "PBEsol+U single point, 2 runs (8 atoms, 16 k-points, spin-polarised): 6 to 9 s each on 4 vCPUs.", "PBEsol+U search for the lowest filling of the orbitals (8 atoms, 16 k-points, spin-polarised, light settings): 5 s on 4 vCPUs (AMD EPYC).", "Together these used 38 vCPU-minutes."]}}